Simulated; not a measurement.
{"title": "First ligand exchange, on TiN(111), with a full layer of NH in the places of the next N: MoO₂Cl₂ binds at N–H and loses Cl as HCl", "sort": "first ligand exchange", "process": "Steps of this sort occur in a precursor's half-cycle of atomic layer deposition. These molecules and this surface are one of many combinations that were calculated for comparison, and need not be a working process.", "equation": "N–H* + MoO₂Cl₂ → N–MoO₂Cl* + HCl", "notation": "A star marks what is bound to the surface.", "surface": "TiN(111), with a full layer of NH in the places of the next N", "molecules": ["MoO₂Cl₂, dichlorodioxomolybdenum", "HCl, hydrogen chloride"], "series": [{"series": "on several surfaces: MoO₂Cl₂ binds at X–H and loses Cl as HCl", "what_changes": "the surface", "here": "TiN(111), with a full layer of NH in the places of the next N"}], "method": {"slab": "The slab was cut from the bulk crystal, with 7 atomic layers, of which 4 are Ti. The lowest 3 are held at the bulk's places. A held layer of O covers its back. The cell has r²SCAN+rVV10's own lattice constants. The full, ordered layer is an idealised ending. For this record DFT relaxed all but the 48 held atoms of the slab's 120 (Ti₄₈N₄₈H₁₂O₁₂), in a periodic cell of 10.35 by 10.35 Å at 120° (0.93 nm²) that is 27.5 Å high.", "dft": "Plane-wave PAW DFT in our DFT code, with a cutoff of 540 eV (around which the plane waves fade out), a 3×3 mesh of k-points shifted from Γ by 0.5 and 0.5 of a step, Gaussian smearing of 0.2 eV and a dipole correction. Each gas is one molecule in a box, at the same cutoff. Structures were converged on r²SCAN+rVV10's own forces, to 0.03 eV/Å unless a doubt says otherwise, by our optimiser, in which a learned potential only chooses the next point. Each energy is then a single point with a search for lower electronic states, magnetic ones included. The values in rev-vdW-DF2 and RPBE are such single points on r²SCAN+rVV10's structures, and not those methods' own minima or saddles. RPBE has no dispersion term, so can put a state that dispersion binds, as it does a large adsorbed molecule, far too high.", "search": "Paths were searched with the potential PET-MAD (PET-MAD-S 1.6, learned from r²SCAN without spin), with D3(BJ) added. From 8 choices of reacting atoms it relaxed 211 poses with the bonds half made, tried to climb from 44 of them to saddles, and drove the bonds from 20 other starts, and found 29 paths, repeats included. The choices were of these sorts: at an NH bonded to three Ti, with that group's own hydrogen; at an NH bonded to three Ti, with the proton of a neighbour, an NH bonded to three Ti; at an NH bonded to three Ti, with that group's own hydrogen, from a start that also touches an NH bonded to three Ti. A second learned potential made 151 further searches for saddles and relaxed 200 poses of the adsorbed gas. 7 of the lowest paths were then tried in DFT. The record gives one that runs downhill from the gas if there is one, and otherwise the lowest, preferring those without side reactions. Each saddle has a negative curvature in DFT, and was followed down on both sides. A lower path, or another reaction altogether, may exist. Any barrier between the gas and the path's start wasn't searched for in DFT.", "zero_point_terms": "They are harmonic, from the vibrations of 14 atoms at and around the reacting bonds, with all the others held. Each is for r²SCAN+rVV10's own states, and needn't suit a method whose value is between others.", "warnings": "The optimiser's points go through the program's interface for dynamics, which can warn of a trajectory's energy whenever the search jumps to an unrelated structure. A real change of electronic state at a given structure shows against its single point, and is then listed as a doubt."}, "known_errors": ["This sort of step missed our check against measurements. Against 4 measured apparent activation energies, of silanes with silica's OH and of water with Al–CH₃, with zero-point terms added, r²SCAN+rVV10 was off by 0.27 eV on average (31% of their mean size), and too low in 2. On the same structures the error was 0.26 eV (30%) in HSE06-D3(BJ), 0.28 eV (33%) in rev-vdW-DF2, 0.48 eV (56%) in RPBE. Of 5 differences over 0.3 eV between those cases, r²SCAN+rVV10 had the right sign in 3, and was off by 0.45 eV (55%) on average. One reference was measured in supercritical CO₂, and one is our slope through two measured rates. No barrier of a metal precursor, or on a nitride, was checked. As a rough test of energies, one molecule's ligand exchanges in r²SCAN+rVV10 released this share of a whole cycle's measured heat, which includes the film's condensation: 72% for Al₂O₃.", "In 97 random steps of this kind, searched with one potential, a second search with twice the tries found a path more than 0.1 eV lower, or one with no barrier, in 16, where barriers averaged 0.9 eV. Three slower ones hadn't ended, and neither search can find a mechanism that wasn't among its routes.", "On our structures, mostly of non-metals, VASP's single points repeated 133 of r²SCAN+rVV10's barriers to 0.008 eV on average (1% of their mean size), and 159 reaction energies to 0.012 eV (1%). A finer k-mesh moved such values by under 0.01 eV on average (under 1%), and by 0.17 eV at most.", "Energies are electronic ones, extrapolated to no smearing, with no zero-point, thermal or entropy terms and no spin–orbit coupling. They hold for this slab and coverage, and the slab's size wasn't varied for this case."], "doubts": ["Some of these results are doubtful; see the notes after them."], "reacting_bonds": {"site_and_mechanism": "at an NH bonded to three Ti, with the proton of a neighbour, an NH bonded to three Ti", "bonds_to_form": ["H96–Cl124", "Mo121–N97"], "bonds_to_break": ["N95–H96"], "bonds_free_to_break_or_stay": ["Mo121–Cl124"]}, "outcome": "Two saddles were found on the path.", "values": [{"quantity": "barrier", "definition": "The energy of saddle 1 less that of the path's start. It's the path's largest rise from a minimum to a later saddle. In RPBE, another of the path's saddles or minima gives a larger value, which is the one given.", "eV": {"r²SCAN+rVV10": 1.14, "rev-vdW-DF2": 1.04, "RPBE": 1.56}, "agreement": "The slab's 2 methods with dispersion span 0.10 eV, or 9% of r²SCAN+rVV10's value.", "zero_point_term_to_add_eV": {"r²SCAN+rVV10": 0.0}}, {"quantity": "saddle's energy from the gas", "definition": "The energy of saddle 1 less that of the reactants apart. It's negative where the saddle lies below the gas's level. In RPBE, another of the path's saddles or minima gives a larger value, which is the one given.", "eV": {"r²SCAN+rVV10": -0.01, "rev-vdW-DF2": 0.14, "RPBE": 1.3}, "agreement": "The slab's 2 methods with dispersion lie on both sides of zero, and span 0.15 eV.", "zero_point_term_to_add_eV": {"r²SCAN+rVV10": -0.01}}, {"quantity": "reverse barrier", "definition": "The energy of saddle 1 less that of the path's end. It's the largest such rise on the way back from the path's end. In RPBE, another of the path's saddles or minima gives a larger value, which is the one given.", "eV": {"r²SCAN+rVV10": 1.24, "rev-vdW-DF2": 1.24, "RPBE": 1.16}, "agreement": "The slab's 2 methods with dispersion span 0.00 eV, or 0% of r²SCAN+rVV10's value.", "zero_point_term_to_add_eV": {"r²SCAN+rVV10": 0.06}}, {"quantity": "adsorption energy", "definition": "The energy of the path's start less that of the reactants apart. It's negative where the gas binds, before it reacts. Only places near the reacting sites were searched.", "eV": {"r²SCAN+rVV10": -1.14, "rev-vdW-DF2": -0.9, "RPBE": -0.26}, "agreement": "The slab's 2 methods with dispersion agree on the sign, and span 0.24 eV, or 21% of r²SCAN+rVV10's value. RPBE, without dispersion, has the same sign as r²SCAN+rVV10.", "zero_point_term_to_add_eV": {"r²SCAN+rVV10": -0.01}}, {"quantity": "reaction energy", "definition": "The energy of the products apart less that of the reactants apart. It's negative where the step releases energy. The surface after was relaxed from this path's end, and may not be in its lowest form.", "eV": null, "withheld_because": ["The surface after the step isn't the equation's product, since Mo121–N97 parted again as it relaxed."]}, {"quantity": "reaction energy to the lowest product found", "definition": "The same equation's energy, to the lowest product of a separate search over sites and conformers, which a learned potential proposed and DFT relaxed. No path to that product was calculated. This case's series take this value. Its route or site, before it relaxed: at an NH bonded to three Ti, with that group's own hydrogen, from a start that also touches an NH bonded to three Ti. In it N95 is bonded to H96, Ti78, Ti81 and Ti82; N101 is bonded to Mo121, Ti80, Ti84 and Ti81; Mo121 is bonded to O122, O123, N101 and Cl124.", "eV": {"r²SCAN+rVV10": -0.98, "rev-vdW-DF2": -0.87, "RPBE": -0.1}, "agreement": "The slab's 2 methods with dispersion agree on the sign, and span 0.11 eV, or 11% of r²SCAN+rVV10's value. RPBE, without dispersion, has the same sign as r²SCAN+rVV10."}, {"quantity": "reaction energy before anything leaves", "definition": "The energy of the path's end less that of the reactants apart.", "eV": {"r²SCAN+rVV10": -1.24, "rev-vdW-DF2": -1.1, "RPBE": 0.14}, "agreement": "The slab's 2 methods with dispersion agree on the sign, and span 0.14 eV, or 11% of r²SCAN+rVV10's value. RPBE, without dispersion, has the opposite sign to r²SCAN+rVV10.", "zero_point_term_to_add_eV": {"r²SCAN+rVV10": -0.07}}, {"quantity": "desorption energy of what leaves", "definition": "The energy of the products apart less that of the path's end. It includes the surface's relaxation afterwards, and no barrier to it was searched for.", "eV": null, "withheld_because": ["The surface after the step isn't the equation's product, since Mo121–N97 parted again as it relaxed."]}], "rate_constants": {"about": "log₁₀ of rates in s⁻¹ over one saddle at one site, by harmonic transition-state theory. Each takes its method's energies, and r²SCAN+rVV10's quantum vibrations of the atoms that the zero-point terms cover, with those under 50 cm⁻¹ raised to that. The spread is that of the methods with dispersion. It isn't the whole error, since tunnelling, other paths, anharmonic motion and the other atoms' entropy are left out. None is given where a barrier is too low for the theory, or from a molecule that the method binds by under 3kT. They haven't been checked against measurements, and aren't rates of growth or etching.", "tables": [{"of": "From the gas over saddle 1. It's for a free site and an ideal gas at 1 Torr, and holds while adsorbed molecules mostly desorb again. None is given where they would mostly fill the site. In RPBE another saddle or minimum gives a larger rise, so there the step is probably slower.", "rates": [{"celsius": 200, "log10_per_second": {"r²SCAN+rVV10": null, "rev-vdW-DF2": -1.7, "RPBE": -13.6}}, {"celsius": 300, "log10_per_second": {"r²SCAN+rVV10": -0.1, "rev-vdW-DF2": -1.3, "RPBE": -11.2}, "spread_in_decades": 1.2}, {"celsius": 400, "log10_per_second": {"r²SCAN+rVV10": 0.0, "rev-vdW-DF2": -1.0, "RPBE": -9.4}, "spread_in_decades": 1.0}]}, {"of": "From the path's start over saddle 1. The molecule can desorb instead, so this doesn't rank gases by how readily they react. In RPBE another saddle or minimum gives a larger rise, so there the step is probably slower.", "rates": [{"celsius": 100, "log10_per_second": {"r²SCAN+rVV10": -3.7, "rev-vdW-DF2": -2.4, "RPBE": -8.8}, "spread_in_decades": 1.3}, {"celsius": 200, "log10_per_second": {"r²SCAN+rVV10": -0.5, "rev-vdW-DF2": 0.5, "RPBE": -4.6}, "spread_in_decades": 1.0}, {"celsius": 300, "log10_per_second": {"r²SCAN+rVV10": 1.6, "rev-vdW-DF2": 2.4, "RPBE": -1.8}, "spread_in_decades": 0.8}, {"celsius": 400, "log10_per_second": {"r²SCAN+rVV10": 3.0, "rev-vdW-DF2": 3.8, "RPBE": 0.2}, "spread_in_decades": 0.8}]}, {"of": "Backwards from the path's end over saddle 1. The molecule can desorb instead, so this doesn't rank gases by how readily they react. In RPBE another saddle or minimum gives a larger rise, so there the step is probably slower.", "rates": [{"celsius": 100, "log10_per_second": {"r²SCAN+rVV10": -5.3, "rev-vdW-DF2": -5.2, "RPBE": null}, "spread_in_decades": 0.1}, {"celsius": 200, "log10_per_second": {"r²SCAN+rVV10": -1.5, "rev-vdW-DF2": -1.5, "RPBE": null}, "spread_in_decades": 0.0}, {"celsius": 300, "log10_per_second": {"r²SCAN+rVV10": 0.9, "rev-vdW-DF2": 0.9, "RPBE": null}, "spread_in_decades": 0.0}, {"celsius": 400, "log10_per_second": {"r²SCAN+rVV10": 2.6, "rev-vdW-DF2": 2.6, "RPBE": null}, "spread_in_decades": 0.0}]}]}, "notes": ["Where two minima follow each other on the path, the saddle between them wasn't located. They can differ in conformation or in bonding."], "states": {"about": "All of these are r²SCAN+rVV10's, unless a key names another method. An atom's number is its place in the cell, and a bonded neighbour is any atom within about 1.3 times the sum of the covalent radii, which at a saddle can be a mere contact. Energies count from the surface before the step, with any arriving gas far away. An imaginary wavenumber is from DFT's curvature along a direction that the optimiser's model gave, so its size is a lower limit. Stiff vibrations are the harmonic ones above 1300 cm⁻¹, of the atoms around the reacting bonds alone. Atoms' moments are Hirshfeld's. Where a molecule has no bound empty level, its LUMO is a state of its box. The dipole is the whole cell's, and is positive where its positive end is on top.", "in_order": [{"state": "the surface before the step", "is": "a minimum", "lengths_Å": {"N95–H96": 1.01}, "stiff_vibrations_per_cm": [3509, 3510], "bonded_neighbours_Å": {"N95": "H96 1.01, Ti78 2.03, Ti81 2.03, Ti82 2.03", "H96": "N95 1.01", "N97": "H98 1.01, Ti82 2.03, Ti79 2.03, Ti83 2.03"}, "bader_charges_e": {"N95": -1.45, "H96": 0.35, "N97": -1.45}, "work_function_eV": 2.49, "dipole_e_Å": 1.76}, {"state": "the arriving gas", "is": "a molecule of MoO₂Cl₂", "lengths_Å": {"Mo121–Cl124": 2.25}, "bonded_neighbours_Å": {"Mo121": "O122 1.68, O123 1.68, Cl125 2.25, Cl124 2.25", "Cl124": "Mo121 2.25"}, "bader_charges_e": {"Mo121": 2.46, "Cl124": -0.48}, "homo_lumo_gap_eV": {"r²SCAN+rVV10": 4.18}}, {"state": "the path's start", "is": "a minimum", "energy_eV": -1.14, "lengths_Å": {"H96–Cl124": 2.64, "Mo121–N97": 4.29, "N95–H96": 1.02, "Mo121–Cl124": 2.33}, "stiff_vibrations_per_cm": [3450, 3465], "bonded_neighbours_Å": {"N95": "H96 1.02, Ti78 2.02, Ti81 2.02, Ti82 2.03", "H96": "N95 1.02", "N97": "H98 1.02, Ti82 2.02, Ti79 2.02, Ti83 2.02", "Mo121": "O123 1.69, O122 1.72, Cl125 2.33, Cl124 2.33", "Cl124": "Mo121 2.33"}, "bader_charges_e": {"N95": -1.46, "H96": 0.4, "N97": -1.47, "Mo121": 2.28, "Cl124": -0.6, "sum over the atoms from the gas": -0.66}, "moments_muB": {"cell": 0.76, "N95": 0.0, "H96": 0.0, "N97": 0.0, "Mo121": 0.59, "Cl124": 0.06}, "work_function_eV": 5.13, "dipole_e_Å": 0.4}, {"state": "saddle 1", "is": "a saddle", "energy_eV": -0.01, "lengths_Å": {"H96–Cl124": 2.21, "Mo121–N97": 2.36, "N95–H96": 1.02, "Mo121–Cl124": 2.39}, "angles_deg": {"N95–H96–Cl124": 143, "Mo121–Cl124–H96": 96, "Cl124–Mo121–N97": 96}, "imaginary_wavenumber_per_cm": 27, "stiff_vibrations_per_cm": [3196, 3418], "bonded_neighbours_Å": {"N95": "H96 1.02, Ti78 2.00, Ti81 2.00, Ti82 2.01", "H96": "N95 1.02", "N97": "H98 1.04, Ti82 2.14, Ti83 2.18, Ti79 2.34, Mo121 2.36", "Mo121": "O123 1.68, O122 1.69, N97 2.36, Cl124 2.39, Cl125 2.43", "Cl124": "Mo121 2.39"}, "bader_charges_e": {"N95": -1.47, "H96": 0.42, "N97": -1.54, "Mo121": 2.43, "Cl124": -0.59}, "work_function_eV": 5.1, "dipole_e_Å": 0.42, "other_bonds_since_the_reactants": "Ti79–H98 formed"}, {"state": "intermediate 1", "is": "a minimum", "energy_eV": -0.48, "lengths_Å": {"H96–Cl124": 2.66, "Mo121–N97": 2.14, "N95–H96": 1.02, "Mo121–Cl124": 2.35}, "other_bonds_since_the_reactants": "N95–Mo121 and N103–Mo121 formed, and Mo121–Cl125 parted"}, {"state": "intermediate 2", "is": "a minimum", "energy_eV": -0.63, "lengths_Å": {"H96–Cl124": 2.25, "Mo121–N97": 2.44, "N95–H96": 1.06, "Mo121–Cl124": 3.81}, "other_bonds_since_the_reactants": "N91–Mo121 and N95–Mo121 formed"}, {"state": "saddle 2", "is": "a saddle", "energy_eV": -0.4, "lengths_Å": {"H96–Cl124": 1.57, "Mo121–N97": 2.41, "N95–H96": 1.38, "Mo121–Cl124": 3.38}, "angles_deg": {"N95–H96–Cl124": 176, "Mo121–Cl124–H96": 39, "Cl124–Mo121–N97": 127}, "imaginary_wavenumber_per_cm": 1004, "stiff_vibrations_per_cm": [3422], "bonded_neighbours_Å": {"N95": "Mo121 2.09, Ti78 2.11, Ti82 2.11, Ti81 2.14", "H96": "Cl124 1.57", "N97": "H98 1.02, Ti82 2.05, Ti79 2.06, Ti83 2.12, Mo121 2.41", "Mo121": "O123 1.70, O122 1.70, N95 2.09, N91 2.40, N97 2.41, Cl125 2.42", "Cl124": "H96 1.57"}, "bader_charges_e": {"N95": -1.56, "H96": 0.42, "N97": -1.54, "Mo121": 2.51, "Cl124": -0.55}, "work_function_eV": 5.53, "dipole_e_Å": 0.2, "other_bonds_since_the_reactants": "N91–Mo121 and N95–Mo121 formed"}, {"state": "the path's end", "is": "a minimum", "energy_eV": -1.24, "lengths_Å": {"H96–Cl124": 1.35, "Mo121–N97": 2.64, "N95–H96": 3.68, "Mo121–Cl124": 4.38}, "stiff_vibrations_per_cm": [2009, 3452], "bonded_neighbours_Å": {"N95": "Mo121 1.91, Ti81 2.05, Ti78 2.05, Ti82 2.05", "H96": "Cl124 1.35", "N97": "H98 1.02, Ti82 2.02, Ti79 2.07, Ti83 2.12, Mo121 2.64", "Mo121": "O122 1.69, O123 1.73, N95 1.91, N97 2.64, Cl125 2.40", "Cl124": "H96 1.35"}, "bader_charges_e": {"N95": -1.5, "H96": 0.44, "N97": -1.52, "Mo121": 2.5, "Cl124": -0.47}, "work_function_eV": 5.02, "dipole_e_Å": 0.46, "other_bonds_since_the_reactants": "N95–Mo121 formed"}, {"state": "the surface after the step", "is": "a minimum", "lengths_Å": {"Mo121–N97": 3.6}, "stiff_vibrations_per_cm": [3492], "bonded_neighbours_Å": {"N95": "Mo121 1.86, Ti78 2.10, Ti82 2.10, Ti81 2.11", "N97": "H98 1.02, Ti83 2.02, Ti82 2.02, Ti79 2.03", "Mo121": "O123 1.71, O122 1.71, N95 1.86, Cl125 2.31"}, "bader_charges_e": {"N95": -1.51, "N97": -1.47, "Mo121": 2.46}, "work_function_eV": 4.26, "dipole_e_Å": 0.85, "other_bonds_since_the_reactants": "N95–Mo121 formed"}, {"state": "the leaving gas", "is": "a molecule of HCl", "lengths_Å": {"H96–Cl124": 1.28}, "stiff_vibrations_per_cm": [2970], "bonded_neighbours_Å": {"H96": "Cl124 1.28", "Cl124": "H96 1.28"}, "bader_charges_e": {"H96": 0.29, "Cl124": -0.29}, "homo_lumo_gap_eV": {"r²SCAN+rVV10": 7.77}}]}, "structures": {"about": "Positions in Å of the reacting groups and the atoms that hold them, with the vacuum along +z. The slab is periodic in its plane, so two bonded atoms may be printed a cell apart. The minima and saddles are r²SCAN+rVV10's.", "the path's start": "Ti78 0.86 4.48 14.30; Ti79 0.87 7.47 14.29; Ti81 3.44 2.99 14.30; Ti82 3.45 5.98 14.29; Ti83 3.46 8.96 14.29; N91 0.01 5.98 15.36; N95 2.59 4.48 15.35; H96 2.64 4.55 16.36; N97 2.59 7.46 15.34; H98 2.60 7.51 16.36; Mo121 4.71 7.52 19.07; O122 6.01 7.93 18.01; O123 5.07 7.65 20.71; Cl124 3.91 5.41 18.52; Cl125 2.82 8.77 18.52", "saddle 1": "Ti78 0.85 4.48 14.29; Ti79 0.82 7.45 14.24; Ti81 3.45 2.99 14.28; Ti82 3.43 6.00 14.35; Ti83 3.47 8.97 14.32; N91 -0.01 5.97 15.36; N95 2.57 4.46 15.32; H96 2.63 4.47 16.34; N97 2.66 7.48 15.69; H98 1.80 7.94 16.04; Mo121 3.21 7.40 17.98; O122 4.69 8.21 18.10; O123 2.63 7.14 19.54; Cl124 3.92 5.12 18.01; Cl125 1.63 9.25 18.03", "saddle 2": "Ti78 0.86 4.46 14.29; Ti79 0.85 7.49 14.25; Ti81 3.44 3.00 14.26; Ti82 3.47 5.96 14.29; Ti83 3.46 8.96 14.25; N91 0.05 5.98 15.41; N95 2.58 4.50 15.52; H96 3.02 3.74 16.58; N97 2.56 7.43 15.41; H98 2.79 7.92 16.27; Mo121 1.83 5.77 17.00; O122 3.28 6.02 17.85; O123 0.90 4.63 17.85; Cl124 3.48 2.94 17.84; Cl125 0.73 7.65 18.04", "the path's end": "Ti78 0.84 4.47 14.26; Ti79 0.86 7.47 14.27; Ti81 3.44 3.00 14.31; Ti82 3.47 5.99 14.26; Ti83 3.47 8.95 14.27; N91 0.04 5.95 15.39; N95 2.56 4.52 15.37; H96 1.39 2.63 18.30; N97 2.59 7.39 15.41; H98 2.64 7.85 16.32; Mo121 2.13 5.36 17.03; O122 3.64 5.47 17.78; O123 1.26 4.10 17.83; Cl124 1.50 1.30 18.54; Cl125 1.04 7.20 18.12"}, "notes_on_the_results": {"doubts": ["By intermediate 1, N95–Mo121 and N103–Mo121 formed, and Mo121–Cl125 parted too. The equation doesn't show that, and the energies include it.", "A lower electronic state turned up at the path's start, and was relaxed there. The path itself was followed in a higher one."]}, "run_times": ["search for the step's paths with the learned potential PET-MAD and D3(BJ) (125 atoms): 3,917 s on 16 vCPUs (Intel Xeon).", "first guesses at the step's saddles with the learned potential PET-MAD and D3(BJ) (125 atoms): 346 s on 16 vCPUs (AMD EPYC).", "searches for saddles and their ends with a learned potential, and not DFT, 3 runs (125 atoms): 16 to 181 s each on one shared H100.", "turning groups about their bonds, with no energies: 2 s on 4 vCPUs (AMD EPYC).", "relaxations with a learned potential, and not DFT, 2 runs (123 to 125 atoms): 14 to 51 s each on one shared H100.", "checks of the proposed structures with the learned potential PET-MAD and D3(BJ), 2 runs (125 atoms): 24 to 618 s each on 8 vCPUs (AMD EPYC, Intel Xeon).", "r²SCAN+rVV10 relaxation in our DFT code, with the learned potential PET-MAD choosing the steps, 10 runs (120 to 125 atoms): 115 to 588 s each on 16 vCPUs (AMD EPYC).", "r²SCAN+rVV10 single point in our DFT code, with a search for lower electronic states, 16 runs (120 to 125 atoms): 603 to 2,161 s each on 16 vCPUs (AMD EPYC, Intel Xeon).", "r²SCAN+rVV10 relaxation of a molecule in our DFT code, with the learned potential PET-MAD choosing the steps, 2 runs (2 to 5 atoms): 17 to 21 s each on 8 vCPUs (AMD EPYC).", "r²SCAN+rVV10 single point of a molecule in our DFT code, with a search for lower electronic states, 2 runs (2 to 5 atoms): 23 to 25 s each on 8 vCPUs (AMD EPYC).", "r²SCAN+rVV10 search for saddles and their ends in our DFT code, with the learned potential PET-MAD choosing the steps (125 atoms): 15,073 s on 16 vCPUs (AMD EPYC).", "r²SCAN+rVV10 relaxation in our DFT code, with the learned potential PET-MAD choosing the steps, 5 runs (125 atoms): 443 to 1,130 s each on 32 vCPUs (AMD EPYC, Intel Xeon).", "r²SCAN+rVV10 single point in our DFT code, with a search for lower electronic states, 5 runs (125 atoms): 479 to 603 s each on 32 vCPUs (AMD EPYC, Intel Xeon).", "search for the lowest product with the learned potential PET-MAD and D3(BJ) (125 atoms): 325 s on 16 vCPUs (Intel Xeon).", "rev-vdW-DF2 single point in our DFT code, with a search for lower electronic states, 2 runs (120 to 123 atoms): 293 to 443 s each on 16 vCPUs (AMD EPYC).", "RPBE single point in our DFT code, with a search for lower electronic states, 2 runs (120 to 123 atoms): 341 to 424 s each on 16 vCPUs (AMD EPYC).", "rev-vdW-DF2 single point of a molecule in our DFT code, with a search for lower electronic states, 2 runs (2 to 5 atoms): 16 to 18 s each on 8 vCPUs (AMD EPYC).", "RPBE single point of a molecule in our DFT code, with a search for lower electronic states, 2 runs (2 to 5 atoms): 9 to 11 s each on 8 vCPUs (AMD EPYC).", "rev-vdW-DF2 single points on 5 structures in our DFT code, with a search for lower electronic states (125 atoms): 1,020 s on 32 vCPUs (AMD EPYC).", "RPBE single points on 5 structures in our DFT code, with a search for lower electronic states (125 atoms): 1,587 s on 32 vCPUs (Intel Xeon).", "r²SCAN+rVV10 force constants by finite differences in our DFT code, 5 runs (120 to 125 atoms): 1,854 to 4,151 s each on 16 vCPUs (AMD EPYC).", "r²SCAN+rVV10 force constants by finite differences in our DFT code, 2 runs (2 to 5 atoms): 39 to 70 s each on 8 vCPUs (AMD EPYC).", "r²SCAN+rVV10 force constants by finite differences in our DFT code (125 atoms): 4,517 s on 32 vCPUs (AMD EPYC)."]}